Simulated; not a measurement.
{"formula": "Ti3NiAl3Si2", "space_group": "P-62m", "property": "orbital make-up of the electronic states", "method": {"name": "r²SCAN, with Löwdin's projections of the states", "program": "our DFT code", "known_error": "In our tests on 61 crystals, our DFT code and VASP agreed within 0.05 eV on a centre and 1 point on a share nine times in ten, but another choice of orbitals often changes a share by 10 to 60% of itself, and typically moves a centre by 0.1 eV, or by 0.3 for an early metal's d and 0.7 for a metal's p."}, "notes": ["Our DFT code projects the states on free atoms' orbitals, made orthogonal by Löwdin's method, and our own script averages over energy, so counts and shares are approximate.", "A shell's centre is the mean energy of the middle 80% of its filled states, over all its element's atoms, and its marks are the means around their 10% and 90% points. Its count includes its share of the bonds, so a formally empty shell has one too.", "Energies are from the Fermi level, and states are counted down to −12 eV, or −17 for Ti 3d, Al 3p and Si 3p. A shell may have gaps between its marks, so its centre is a mean and needn't be a level. Weight in a distant band can pull a mark far out, and the centre too.", "Densities of states are of both spins, and are converged to about 5%, except beside narrow peaks and in dips. Those at the Fermi level are averaged over about 0.1 eV, so beside a steep edge they take in its tail.", "The rest of the states lies in shells that aren't named, such as most elements' outer s, or in no orbital, as between the atoms. Most metals' empty p shells aren't projected on, so their neighbours' counts and shares take in part of that weight."], "caution": "The crystal's structure or ground state is in some doubt; see the notes after the results.", "values": {"filled_shells": {"Ti 3d": {"electrons_per_atom": 3.0, "centre_eV": -1.83, "lower_mark_eV": -5.2, "upper_mark_eV": -0.2}, "Ni 3d": {"electrons_per_atom": 8.9, "centre_eV": -2.68, "lower_mark_eV": -3.8, "upper_mark_eV": -1.4}, "Al 3p": {"electrons_per_atom": 2.4, "centre_eV": -4.14, "lower_mark_eV": -8.8, "upper_mark_eV": -1.0}, "Si 3p": {"electrons_per_atom": 3.1, "centre_eV": -3.7, "lower_mark_eV": -6.8, "upper_mark_eV": -1.6}}, "states_at_the_fermi_level_per_eV_per_atom": 0.67, "mean_states_per_eV_per_atom_in_ranges_from_the_fermi_level": {"−1.5 to 0 eV": 0.5, "−0.3 to 0 eV": 0.84, "0 to 0.3 eV": 0.53, "0 to 1.5 eV": 0.61}, "shares_at_the_fermi_level_percent": {"Ti 3d": 71, "Al 3p": 9, "Ni 3d": 9, "Si 3p": 4, "the rest": 7}, "states_at_the_fermi_level_per_eV_per_atom_of_its_element": {"Ti 3d": 1.42, "Ni 3d": 0.55, "Al 3p": 0.19, "Si 3p": 0.12}}, "structure": {"cell": {"a": 6.476, "c": 3.6}, "sites": [["Ti", "3f", 0.4048, 0, 0], ["Ni", "1a", 0, 0, 0], ["Al", "3g", 0.7549, 0, 0.5], ["Si", "2d", "1/3", "2/3", 0.5]], "relaxed_in": "r²SCAN", "starting_structure": "a calculated one from the Alexandria database"}, "ground_state": {"method": "r²SCAN", "program": "our DFT code", "energy_above_hull_meV_per_atom": 82, "magnetic_order": "ferromagnetic", "kind_of_order_is_decided_in_this_method": false}, "notes_on_the_results": {"notes": ["Within 1.5 eV of the Fermi level the density of states, per eV and atom and averaged over about 0.1 eV, is highest (0.88) at +1.05 eV. Within 1.5 eV of the Fermi level it is lowest (0.24) at −1.15 eV.", "The remaining notes are on the crystal's structure and ground state.", "The magnetic order is undecided, since the lowest states are too close to rank with confidence. DFT often gives a metal weak moments that the real one lacks, so this one's may not be real."]}, "run_times": {"this_property": ["Our DFT code, r²SCAN single point with density of states (9 atoms, 490 k-points, 2,592-point k-mesh for the density of states, spin-polarised): 47 s on 16 vCPUs (Intel Xeon)."]}}